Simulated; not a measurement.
{"material": "amorphous SiO₂/largely crystalline HfO₂ with an oxide layer of 50% La and 50% Zr", "family": "dipole layers between amorphous silica and largely crystalline hafnia", "design": {"dopant": "Zr", "codopant": "La", "share": 50}, "added_cations_1e14_per_cm2": {"La": 3.63, "Zr": 3.63}, "method": "Learned potentials made this structure. NEP89 quenched the two films, and PET-MAD relaxed them, and then, with every mass set to 25 u, melted the middle of the stack at 5000 K, held it at 3200 K for 4.5 ps, cooled it to 1400 K in 9 ps and then to 100 K, and relaxed it. r²SCAN at 500 eV (PAW, Γ point, dipole correction) then relaxed it for up to 12 steps, towards 0.12 eV/Å. Atoms tagged 0 stayed where the potentials put them, and those tagged 2 moved as one body. The undoped stacks' and crystalline oxides' values were calculated beforehand in the DFT code, with the same PAW files. A threshold shift is the vacuum step of a blank, which is the same stack with a layer of HfO₂, less this stack's.", "check_against_measurements": "This method missed its check: for six elements, differences between mean shifts were 0.32 V off, where 0.25 was allowed and predicting no change gives 0.44. That supports a large change's direction, and not its size. The other quantities are unchecked. No measured shift was compared for Zr.", "limits": "There is no silicon channel, gate metal or fixed charge, and the layer was put at the interface by hand. The potentials have no explicit long-range electrostatics. PET-MAD's energies favour large dipoles more than r²SCAN's do, so it probably exaggerates differences between layers. The slab's free faces can set its gap. The melt's height is fixed by an assumed volume for each oxide, which the added thickness mostly repeats.", "note": "This is one small glass. Its step scatters from glass to glass by 0.6 to 1.2 V, depending on the layer, so only the mean of many is a prediction. A state's shares are as the DFT code divides it among the atoms, and another division would give other shares.", "zero_of_the_shifts": "The blank only adds HfO₂ to HfO₂, which should shift nothing, yet its vacuum step lies 0.26 ± 0.05 V from that of the stack with no layer, for an unknown cause. So the zero of these shifts is unsure by about that much, and those from the blank were mostly more negative than the measured ones.", "threshold_shift_of_all_cells_V": {"mean": -0.437, "standard_error": 0.067, "cells": 128, "mean_from_the_stack_with_no_layer": -0.173}, "r2SCAN": {"vacuum_step_hafnia_less_silica_eV": -0.081, "slab_gap_eV": 4.015, "highest_filled_state_shares": {"O": 0.95, "Si": 0.0, "Hf": 0.05, "La": 0.0, "Zr": 0.0}, "lowest_empty_state_shares": {"O": 0.43, "Si": 0.14, "Hf": 0.0, "La": 0.42, "Zr": 0.0}, "threshold_shift_V": -1.413, "largest_force_left_eV_per_angstrom": 0.118, "dopants": {"La": {"effective_coordination_number": 4.11, "oxygen_bond_angstrom": 2.348, "share_of_its_oxygens_on_Si": 0.35, "share_of_its_oxygens_on_Hf": 0.59}, "Zr": {"effective_coordination_number": 4.84, "oxygen_bond_angstrom": 2.064, "share_of_its_oxygens_on_Si": 0.25, "share_of_its_oxygens_on_Hf": 0.75}}, "Si_O_Si_bridges": 43, "oxygens_on_one_Si": 11, "O_O_bonds": 0}, "HSE06_on_that_structure": {"vacuum_step_hafnia_less_silica_eV": -0.12, "slab_gap_eV": 5.094}, "structure_from_the_learned_potentials": {"cell_angstrom": [10.5, 10.5, 29.0], "elements": "O Si Si O O Si Si O O Si O O Si O O O O O Si O O O O O O O O O Si O O Si O O O Si Si O O O Si O O O Si O O Si O O Si Si Si O Si O O O O Si O O Si Si Si O Si Si O O O O Hf Hf O Hf Hf O O O Hf Hf O O O O O O O O O O Hf O O O Hf Hf Hf O O O O O O Hf O Hf O O O O O O O O O Hf Hf Hf O O O Hf O O O Hf O O Hf Hf Hf O O Hf O O Hf O O Hf O Hf O La O O O O La O La Zr O O La Zr Zr O O O O Zr O O", "tags": "1000101111101001001100001010101011101111000010000101110001101010001001101211121122121222121222211212211122211212112222212111111212112122221111221111111111111111111111", "positions_angstrom": [[10.416, 0.256, 9.609], [2.773, 7.508, 5.914], [5.548, 6.995, 6.718], [3.584, 1.217, 7.659], [10.074, 2.797, 9.928], [3.217, 6.475, 8.424], [10.29, 4.359, 10.197], [9.124, 4.962, 11.143], [3.491, 0.277, 10.192], [4.017, 10.094, 11.551], [7.467, 2.575, 9.132], [2.497, 7.604, 7.513], [0.642, 1.594, 10.258], [8.548, 8.969, 5.756], [0.393, 4.509, 6.492], [5.595, 9.773, 11.261], [6.854, 7.806, 7.23], [10.115, 5.268, 8.855], [3.435, 1.548, 9.224], [4.278, 1.528, 15.444], [9.142, 8.653, 8.326], [6.147, 5.694, 5.956], [2.276, 0.732, 5.526], [8.913, 0.657, 7.293], [1.3, 4.587, 10.768], [10.33, 0.14, 5.148], [1.933, 2.102, 9.375], [8.212, 4.478, 7.2], [4.693, 0.271, 14.453], [4.796, 1.503, 5.376], [1.518, 6.822, 12.002], [2.027, 4.667, 6.446], [2.922, 6.639, 9.952], [8.121, 9.353, 11.757], [4.7, 2.437, 9.691], [0.05, 9.358, 8.746], [5.369, 5.421, 11.532], [2.908, 8.91, 11.666], [7.166, 1.366, 11.972], [5.855, 6.87, 11.046], [6.69, 4.342, 6.657], [7.545, 0.778, 5.032], [4.416, 7.71, 5.761], [2.776, 3.269, 6.036], [7.067, 0.006, 11.166], [5.593, 3.934, 7.799], [2.401, 5.958, 5.478], [9.656, 5.201, 7.308], [9.346, 6.672, 6.697], [9.356, 0.294, 13.472], [8.824, 0.057, 5.761], [2.374, 5.721, 11.174], [1.386, 8.369, 11.458], [0.747, 8.383, 9.893], [1.202, 10.078, 5.854], [2.55, 5.073, 7.934], [4.798, 6.534, 8.078], [3.976, 0.41, 12.971], [3.756, 5.121, 11.758], [6.364, 1.635, 5.789], [6.086, 4.428, 10.428], [6.475, 1.238, 7.372], [5.993, 3.304, 9.276], [3.366, 1.736, 6.143], [7.773, 1.135, 8.355], [0.888, 9.844, 7.444], [9.3, 9.08, 13.014], [8.456, 7.984, 7.022], [6.737, 3.186, 5.544], [8.773, 3.262, 13.836], [7.492, 0.057, 9.556], [1.851, 8.677, 5.26], [4.651, 3.126, 19.788], [4.58, 2.105, 23.542], [0.672, 2.099, 19.215], [9.39, 5.764, 18.403], [1.126, 3.959, 19.718], [2.829, 0.957, 23.966], [4.307, 5.886, 15.792], [8.25, 1.847, 15.941], [2.827, 10.022, 22.438], [6.333, 10.021, 22.437], [6.013, 5.186, 12.993], [4.58, 3.358, 21.96], [1.118, 5.541, 18.461], [6.332, 8.648, 23.907], [9.83, 8.647, 23.918], [8.091, 8.61, 21.955], [1.498, 0.781, 15.618], [2.828, 6.209, 23.967], [6.382, 9.432, 20.256], [4.58, 0.633, 22.151], [9.828, 4.767, 22.443], [8.08, 5.886, 22.147], [6.331, 0.956, 23.965], [2.948, 10.304, 20.348], [8.253, 8.607, 19.731], [4.58, 7.356, 23.539], [7.848, 1.396, 13.947], [1.072, 8.61, 21.955], [8.082, 3.36, 21.958], [4.167, 9.562, 17.868], [7.771, 6.655, 19.569], [6.112, 4.507, 20.329], [1.079, 0.637, 22.15], [2.827, 4.769, 22.445], [4.579, 5.883, 22.152], [1.056, 0.277, 19.807], [10.002, 4.392, 16.826], [6.332, 3.398, 23.913], [2.844, 7.648, 19.731], [8.082, 0.636, 22.146], [4.781, 4.322, 18.135], [10.085, 7.557, 19.442], [1.079, 3.358, 21.963], [2.826, 8.649, 23.907], [6.33, 6.208, 23.965], [8.082, 2.103, 23.54], [6.33, 4.77, 22.442], [1.374, 7.698, 18.489], [4.581, 8.608, 21.955], [6.276, 0.204, 14.35], [8.187, 5.68, 14.795], [4.443, 8.847, 19.73], [7.839, 3.975, 18.269], [2.94, 4.268, 20.348], [10.067, 7.093, 16.903], [8.082, 7.356, 23.538], [6.129, 3.889, 15.657], [9.826, 3.396, 23.916], [4.42, 7.91, 16.557], [4.218, 3.385, 16.402], [1.076, 7.357, 23.539], [1.373, 9.811, 18.145], [9.827, 6.204, 23.967], [9.83, 10.018, 22.44], [9.83, 0.952, 23.968], [1.078, 5.884, 22.151], [6.311, 5.611, 18.635], [9.806, 4.58, 20.213], [3.53, 2.105, 17.951], [6.109, 5.758, 14.864], [2.83, 3.398, 23.918], [1.079, 2.103, 23.545], [2.478, 3.649, 15.625], [7.977, 7.186, 10.578], [7.579, 6.061, 17.09], [6.216, 7.715, 15.494], [0.556, 4.758, 13.809], [5.215, 7.305, 18.4], [1.39, 5.614, 15.817], [0.342, 9.106, 12.42], [8.13, 2.284, 19.803], [8.285, 7.895, 16.211], [3.972, 9.567, 15.309], [1.001, 1.527, 11.804], [0.777, 2.09, 13.991], [8.244, 3.775, 16.149], [2.915, 0.432, 16.847], [6.037, 1.782, 19.763], [8.073, 9.044, 17.806], [9.684, 10.196, 20.286], [2.435, 7.556, 16.752], [9.308, 5.218, 13.191], [8.976, 8.655, 14.552], [9.062, 7.249, 12.517]]}, "structure_after_r2SCAN": {"cell_angstrom": [10.5, 10.5, 29.0], "elements": "O Si Si O O Si Si O O Si O O Si O O O O O Si O O O O O O O O O Si O O Si O O O Si Si O O O Si O O O Si O O Si O O Si Si Si O Si O O O O Si O O Si Si Si O Si Si O O O O Hf Hf O Hf Hf O O O Hf Hf O O O O O O O O O O Hf O O O Hf Hf Hf O O O O O O Hf O Hf O O O O O O O O O Hf Hf Hf O O O Hf O O O Hf O O Hf Hf Hf O O Hf O O Hf O O Hf O Hf O La O O O O La O La Zr O O La Zr Zr O O O O Zr O O", "tags": "1000101111101001001100001010101011101111000010000101110001101010001001101211121122121222121222211212211122211212112222212111111212112122221111221111111111111111111111", "positions_angstrom": [[10.406, 0.246, 9.595], [2.773, 7.508, 5.914], [5.548, 6.995, 6.718], [3.584, 1.217, 7.659], [10.069, 2.769, 9.862], [3.217, 6.475, 8.424], [10.268, 4.325, 10.175], [9.065, 4.868, 11.098], [3.469, 0.234, 10.168], [3.99, 10.007, 11.51], [7.468, 2.573, 9.125], [2.497, 7.604, 7.513], [0.635, 1.58, 10.237], [8.548, 8.969, 5.756], [0.393, 4.509, 6.492], [5.559, 9.69, 11.182], [6.854, 7.806, 7.23], [10.115, 5.268, 8.855], [3.432, 1.521, 9.228], [4.194, 1.262, 15.443], [9.142, 8.653, 8.326], [6.147, 5.694, 5.956], [2.276, 0.732, 5.526], [8.913, 0.657, 7.293], [1.281, 4.545, 10.731], [10.33, 0.14, 5.148], [1.936, 2.086, 9.373], [8.212, 4.478, 7.2], [4.604, 0.029, 14.437], [4.796, 1.503, 5.376], [1.492, 6.763, 11.986], [2.027, 4.667, 6.446], [2.924, 6.604, 9.954], [8.081, 9.262, 11.706], [4.7, 2.409, 9.692], [0.05, 9.358, 8.746], [5.324, 5.374, 11.508], [2.868, 8.84, 11.618], [7.087, 1.268, 11.965], [5.768, 6.842, 11.059], [6.69, 4.342, 6.657], [7.545, 0.778, 5.032], [4.416, 7.71, 5.761], [2.776, 3.269, 6.036], [7.029, -0.076, 11.133], [5.593, 3.934, 7.799], [2.401, 5.958, 5.478], [9.656, 5.201, 7.308], [9.346, 6.672, 6.697], [9.271, 0.154, 13.464], [8.824, 0.057, 5.761], [2.347, 5.676, 11.155], [1.345, 8.308, 11.445], [0.741, 8.361, 9.87], [1.202, 10.078, 5.854], [2.55, 5.073, 7.934], [4.798, 6.534, 8.078], [3.934, 0.275, 12.949], [3.72, 5.049, 11.746], [6.364, 1.635, 5.789], [6.069, 4.437, 10.378], [6.475, 1.238, 7.372], [5.985, 3.279, 9.265], [3.366, 1.736, 6.143], [7.773, 1.135, 8.355], [0.888, 9.844, 7.444], [9.229, 8.941, 12.995], [8.456, 7.984, 7.022], [6.737, 3.186, 5.544], [8.621, 3.087, 13.839], [7.478, 0.044, 9.533], [1.851, 8.677, 5.26], [4.496, 2.81, 19.698], [4.426, 1.737, 23.467], [0.487, 1.774, 19.148], [9.252, 5.469, 18.362], [0.98, 3.627, 19.634], [2.675, 0.588, 23.891], [4.155, 5.62, 15.716], [8.089, 1.618, 15.927], [2.673, 9.654, 22.364], [6.179, 9.653, 22.362], [6.022, 5.064, 12.925], [4.426, 2.99, 21.885], [0.982, 5.236, 18.39], [6.178, 8.28, 23.832], [9.676, 8.279, 23.843], [7.937, 8.242, 21.88], [1.393, 0.508, 15.556], [2.674, 5.841, 23.892], [6.233, 9.102, 20.189], [4.426, 0.265, 22.076], [9.674, 4.399, 22.368], [7.926, 5.518, 22.072], [6.177, 0.588, 23.89], [2.791, 9.981, 20.277], [8.098, 8.28, 19.666], [4.426, 6.987, 23.464], [7.73, 1.201, 13.954], [0.918, 8.241, 21.88], [7.928, 2.992, 21.883], [4.047, 9.284, 17.805], [7.632, 6.328, 19.525], [5.957, 4.171, 20.254], [0.925, 0.268, 22.075], [2.672, 4.401, 22.37], [4.424, 5.515, 22.077], [0.894, -0.032, 19.752], [9.869, 4.114, 16.749], [6.177, 3.029, 23.838], [2.694, 7.341, 19.655], [7.928, 0.268, 22.072], [4.668, 4.014, 18.042], [9.933, 7.243, 19.358], [0.925, 2.99, 21.888], [2.672, 8.28, 23.832], [6.176, 5.84, 23.89], [7.928, 1.735, 23.465], [6.176, 4.402, 22.367], [1.233, 7.399, 18.423], [4.427, 8.24, 21.88], [6.188, -0.037, 14.31], [8.052, 5.547, 14.771], [4.295, 8.54, 19.664], [7.695, 3.69, 18.211], [2.786, 3.927, 20.269], [9.935, 6.797, 16.829], [7.927, 6.987, 23.463], [5.979, 3.622, 15.533], [9.672, 3.027, 23.842], [4.283, 7.65, 16.507], [4.078, 3.125, 16.312], [0.922, 6.988, 23.464], [1.236, 9.527, 18.085], [9.673, 5.836, 23.892], [9.676, 9.649, 22.365], [9.676, 0.584, 23.893], [0.923, 5.516, 22.076], [6.165, 5.316, 18.59], [9.664, 4.245, 20.133], [3.327, 1.855, 17.885], [5.962, 5.526, 14.831], [2.676, 3.03, 23.843], [0.925, 1.734, 23.47], [2.342, 3.378, 15.499], [7.908, 7.093, 10.564], [7.413, 5.752, 17.03], [6.076, 7.459, 15.465], [0.385, 4.608, 13.712], [5.054, 7.0, 18.34], [1.25, 5.369, 15.756], [0.28, 9.004, 12.411], [7.971, 1.966, 19.72], [8.17, 7.596, 16.115], [3.861, 9.308, 15.237], [0.961, 1.504, 11.782], [0.689, 1.921, 14.009], [8.085, 3.546, 16.118], [2.768, 0.15, 16.818], [5.876, 1.46, 19.618], [7.912, 8.678, 17.74], [9.527, 9.862, 20.203], [2.297, 7.291, 16.691], [9.116, 5.023, 13.166], [8.878, 8.516, 14.532], [8.987, 7.143, 12.484]]}, "run_times": ["melt and quench of 2 cells with the learned potential PET-MAD, 64 runs (166 atoms): 2,901 to 5,282 s each on 4 vCPUs (AMD EPYC, Intel Xeon).", "r²SCAN relaxation, 128 runs (166 atoms): 140 to 1,942 s each on 16 vCPUs (AMD EPYC, Intel Xeon).", "HSE06 single point, 4 runs (166 atoms): 425 to 568 s each on 16 vCPUs (AMD EPYC)."]}